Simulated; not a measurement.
{"formula": "Cs2Pd3(P2O7)2", "space_group": "Cmc2_1", "property": "orbital make-up of the electronic states", "method": {"name": "r²SCAN, with Löwdin's projections of the states", "program": "our DFT code", "known_error": "In our tests on 61 crystals, our DFT code and VASP agreed within 0.05 eV on a centre and 1 point on a share nine times in ten, but another choice of orbitals often changes a share by 10 to 60% of itself, and typically moves a centre by 0.1 eV, or by 0.3 for an early metal's d and 0.7 for a metal's p."}, "notes": ["Our DFT code projects the states on free atoms' orbitals, made orthogonal by Löwdin's method, and our own script averages over energy, so counts and shares are approximate.", "A shell's centre is the mean energy of the middle 80% of its filled states, over all its element's atoms, and its marks are the means around their 10% and 90% points. Its count includes its share of the bonds, so a formally empty shell has one too.", "What a shell has below the lowest energy that is counted, as in the 2s bands of N, O and F, is left out, so its count can be short.", "Energies are from the valence-band top, and states are counted down to −12 eV, or −17 for Cs 5p. A shell may have gaps between its marks, so its centre is a mean and needn't be a level. Weight in a distant band can pull a mark far out, and the centre too.", "The shares of the highest filled and the lowest empty state are means over any states that are degenerate with them. Those within 0.3 eV can differ, since a flatter band nearby can outweigh that state.", "The rest of the states lies in shells that aren't named, such as most elements' outer s, or in no orbital, as between the atoms. Most metals' empty p shells aren't projected on, so their neighbours' counts and shares take in part of that weight.", "The empty d shell of Cs isn't projected on, so the other atoms' shares take in part of that weight.", "These states are calculated without spin–orbit coupling, which would split Cs 5p.", "The remaining notes are on the crystal's structure and ground state.", "In our tests on compounds of Rh, Ir, Pd, Pt or Au with oxygen or a halogen, the gap in r²SCAN was typically 30 to 50% narrower than HSE06's, which may itself be too wide."], "values": {"filled_shells": {"Cs 5p": {"electrons_per_atom": 6.0, "centre_eV": -6.95, "lower_mark_eV": -7.5, "upper_mark_eV": -6.0}, "Pd 4d": {"electrons_per_atom": 8.6, "centre_eV": -1.38, "lower_mark_eV": -5.4, "upper_mark_eV": -0.2}, "P 3p": {"electrons_per_atom": 1.1, "centre_eV": -6.44, "lower_mark_eV": -9.5, "upper_mark_eV": -3.0}, "O 2p": {"electrons_per_atom": 5.0, "centre_eV": -4.23, "lower_mark_eV": -7.8, "upper_mark_eV": -1.6}}, "shares_within_0.3_eV_of_the_valence_band_top_percent": {"Pd 4d": 68, "O 2p": 28, "the rest": 4}, "shares_within_0.3_eV_of_the_conduction_band_bottom_percent": {"Pd 4d": 57, "O 2p": 29, "P 3p": 3, "the rest": 11}, "shares_of_the_highest_filled_state_percent": {"Pd 4d": 71, "O 2p": 20, "the rest": 9}, "shares_of_the_lowest_empty_state_percent": {"Pd 4d": 58, "O 2p": 27, "P 3p": 4, "the rest": 11}}, "structure": {"cell": {"a": 7.63, "b": 14.351, "c": 14.378}, "sites": [["Cs", "4a", 0, 0.0726, 0], ["Cs", "4a", 0, 0.2183, 0.2662], ["Pd", "4a", 0, 0.1062, 0.6903], ["Pd", "4a", 0, 0.3681, 0.6616], ["Pd", "4a", 0, 0.3792, 0.9275], ["P", "8b", 0.1864, 0.2119, 0.5389], ["P", "8b", 0.1866, 0.4877, 0.2958], ["O", "4a", 0, 0.218, 0.4854], ["O", "4a", 0, 0.4359, 0.2843], ["O", "8b", 0.1799, 0.0904, 0.7911], ["O", "8b", 0.1795, 0.2827, 0.9616], ["O", "8b", 0.1893, 0.1204, 0.5928], ["O", "8b", 0.1911, 0.4699, 0.8934], ["O", "8b", 0.1995, 0.2987, 0.6002], ["O", "8b", 0.2019, 0.4411, 0.7176]], "relaxed_in": "r²SCAN", "starting_structure": "a measured one from the Crystallography Open Database"}, "ground_state": {"method": "r²SCAN", "program": "our DFT code", "energy_above_hull_meV_per_atom": 0, "magnetic_order": "none"}, "notes_on_the_results": {"notes": ["The highest energy at which Cs 5p holds most of the states is −6.71 eV, with no empty range between that and the next filled states."]}, "run_times": {"this_property": ["Our DFT code, r²SCAN single point with density of states (46 atoms, 48 k-points, 324-point k-mesh for the density of states): 4.9 min on 16 vCPUs (AMD EPYC)."]}}